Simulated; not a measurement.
{"subject": "A step of wet etching: the Si–Ge bond of Si(GeH₃)(OH)₂–GeH₃, attacked in water by HF, with 6 further water molecules", "context": "The cluster is a free molecule that stands for one site of SiGe, with no lattice to hold it. The etchant is met in dilute HF. Clusters and etchants are crossed systematically, so this needn't be a workable etch, and one step's rate isn't a film's etch rate.", "cluster_smiles": "O[Si:1](O)([GeH3])[GeH3:2]", "etchant_smiles": "[FH:3]", "numbered_atoms": "1 is the centre, 2 leaves it, and 3 or an atom like it attacks. Protons on N, O, S and halogens are free to move, so the names are of the starting forms.", "total_charge": 0, "method": {"search": "A learned potential (OrbMol-v2), with a correction for the solvent that we fitted to DFT, searched at random for the complexes, intermediates and saddles, with protons passing directly or by way of the other molecules. It kept only paths on which the named etchant breaks the named bond, though a water may bind the centre too, and which leave the cluster's other bonds whole. So an attack by another of the molecules, on another bond or on a capping group may be faster. Most of that search ran on a quicker network that we taught to copy the potential, which then refined the lowest. All structures are closed shells, so no path by way of radicals, or of the solid's own electrons and holes, was searched.", "structures_and_vibrations": "B3LYP-D4 in PySCF, in a C-PCM continuum of water with SMD's radii (but at least 2 Å for metals), then converged the lowest candidates, followed each saddle downhill to both its ends by relaxations in short steps, and gave the vibrations, by differences of its forces. Its basis is def2-SVP on H to F, and def2-TZVP on heavier atoms without the main groups' f functions, with diffuse functions on N, chalcogens and halogens. Every structure, vibration and energy here is from DFT or beyond. ", "energies": "Final energies are single points by PySCF, in the def2-TZVPD basis with density fitting, in SMD's continuum of water at 25 °C, with SMD18's radii for Br and I and at least 2 Å for each metal. Elements past Kr have def2's scalar-relativistic core potentials, and there is no other relativity, no spin–orbit coupling and no counterpoise correction. The second continuum is C-PCM, with 1.2 times the van der Waals radii (1.32 Å for H, and at least 2.4 Å for metals) and no surface tensions. The values in a vacuum are on the same structures. There most ions with two or more negative charges don't bind their last electrons, which only the basis holds in. CCSD(T) is a composite estimate of its basis limit in a vacuum, with ωB97M-V's solvation energy added: Hartree–Fock in quadruple zeta, MP2's correlation extrapolated from triple and quadruple zeta (both by PySCF), and Psi4's DLPNO-CCSD(T) less its local MP2 in triple zeta, with its normal cut-offs, but for a tight one on pairs and looser ones on triples. The bases are jun-cc-pV(n+d)Z for H, B to F and Al to Cl, cc-pwCVnZ for the d block, and aug-cc-pwCVnZ less its highest diffuse shell for the heavier p block, with core potentials from Cu on. The d block's outer cores and the heavier p block's d shells are correlated, and other cores are frozen. On 14 small reactions of ours, the local approximation was 0.014 eV (0.6% of their mean size) from canonical CCSD(T) on average, and at most 0.04 eV (3%), and bound every complex a little too weakly.", "charges_and_bond_orders": "Charges, Wiberg's bond orders (both in intrinsic atomic orbitals) and frontier levels are ωB97M-V's in SMD. Atoms are numbered by their lines in that point's own structure, and angles are in degrees.", "free_energies": "A free energy adds to each method's energy the zero-point and thermal terms of a rigid rotor and harmonic oscillator, with Grimme's free-rotor entropy for soft modes, at 1 mol/L. Each state is the lowest arrangement that was found for it, with no symmetry number or entropy of conformers, so values are for one bond. Changes of conformer and of hydrogen bonds, the moves of protons away from an intermediate's centre or within the reactants' and products' complexes, and a metal's uptake of water are all taken to be fast.", "barriers_and_rates": "The barrier is the largest rise in free energy along the path, from the separate reactants, their complex, or any intermediate that is reached before that rise's top. B3LYP-D4, with estimated thermal terms, judges which minima off the path are so reached. But where such a minimum seemed deep enough to raise the barrier, and its way in lay within about 30 kJ/mol of that top, ωB97M-V at 25 °C settles it for all methods. Every method's barrier is along the path that is lowest by ωB97M-V, which needn't be its own lowest. Rates are Eyring's, with no tunnelling or recrossing. The continuum is that of pure water at 25 °C at every temperature, which is a rough stand-in for a hot or concentrated bath, and its own entropy is counted in the energy. Bringing molecules together costs a gas's entropy here, so a barrier from the separate reactants probably grows too fast with temperature, by roughly 15 kJ/mol in 100 K, and these rates give no reliable activation energy."}, "known_errors": "These calculations missed their check against measurements, in every method. On 31 measured rates of molecules in water, ωB97M-V's barriers are 13 kJ/mol (17%) off on average, which is over a hundredfold in rate. It orders 49 of 53 clearly different pairs of molecules' rates rightly, but its differences are about as far off as the measured ones are large. Against 19 etch rates of Si, Ge and their compounds, each taken as one site's barrier, it's 27 kJ/mol (30%) off, and orders only 16 of 21 clear pairs rightly, so it doesn't predict selectivities. Its 22 activation energies are 30 kJ/mol (51%) too low on average. No molecule tested an oxidation, fluoride's attack on Si, or any bond of Si or Ge but Si–O, and nothing tested HfO₂, ZrO₂, a low-k film or any III–V compound but AlN. For bonds of Ge, ωB97M-V rightly makes SiGe slower than Si in TMAH, but with a barrier 40 kJ/mol (46%) too high. That of Ge in H₂O₂ is 57 (83%) too high, which wrongly makes it slower than Si there, though it really etches far faster. In our own tests, three new searches in place of the one, with an earlier and less thorough way of following them up, moved 102 barriers by 4 kJ/mol (6%) on average, 13 of them by over 10, and by at most 26. Converging and vibrating the structures again in a triple-zeta basis on every atom moved 21 smaller cases' barriers by 1.2 kJ/mol (1.4%) on average, and by at most 4. The forces leave out the grid's response. Adding it, on a finer grid, moved 34 structures' free energies by 0.3 kJ/mol on average (0.4% of a typical barrier), and by at most 3.", "separate_reactants": {"about": "The zero of every level is the cluster alone at 1 mol/L, and the etchant together with its waters at 1 mol/L, each in the continuum.", "cluster": {"centre": "Si2", "centre's_charge": 1.14, "centre's_neighbours": [{"atoms": "Si2–Ge5", "group": "GeH₃, which leaves", "length_ang": 2.399, "bond_order": 0.91, "charge": 0.15}, {"atoms": "Si2–O1", "group": "OH", "length_ang": 1.664, "bond_order": 0.75, "charge": -0.91, "hydrogen_bonds_accepted": 0, "angle_from_the_leaving_atom": 110}, {"atoms": "Si2–O3", "group": "OH", "length_ang": 1.664, "bond_order": 0.75, "charge": -0.91, "hydrogen_bonds_accepted": 0, "angle_from_the_leaving_atom": 110}, {"atoms": "Si2–Ge4", "group": "GeH₃", "length_ang": 2.386, "bond_order": 0.94, "charge": 0.19, "angle_from_the_leaving_atom": 115}], "highest_filled_eV": -9.09, "lowest_empty_eV": 0.843}, "etchant_with_its_waters": {"molecules": "HF + 6 H₂O", "highest_filled_eV": -11.589}}, "mechanism": "associative: the centre takes a new group, and the bond breaks afterwards", "lowest_path_found": [{"point": "the reactants' complex", "molecules": "Ge₂SiH₈O₂ + HF + 6 H₂O", "free_energy_at_25_C_kJ_per_mol": {"ωB97M-V": 17.0, "PBE0-D3(BJ)": 12.1, "r²SCAN-D4": 8.3, "LC-ωPBE-D3(BJ)": 20.4, "ωB97M-V in C-PCM": 15.6}, "energy_without_thermal_terms_by_ωB97M-V_kJ_per_mol": -54.1, "centre": "Si2", "centre's_charge": 1.11, "centre's_neighbours": [{"atoms": "Si2–Ge5", "group": "GeH₃, which leaves", "length_ang": 2.399, "bond_order": 0.92, "charge": 0.16}, {"atoms": "Si2–O1", "group": "OH", "length_ang": 1.662, "bond_order": 0.75, "charge": -0.9, "hydrogen_bonds_accepted": 1, "angle_from_the_leaving_atom": 109}, {"atoms": "Si2–O3", "group": "OH", "length_ang": 1.662, "bond_order": 0.75, "charge": -0.89, "hydrogen_bonds_accepted": 1, "angle_from_the_leaving_atom": 109}, {"atoms": "Si2–Ge4", "group": "GeH₃", "length_ang": 2.387, "bond_order": 0.94, "charge": 0.19, "angle_from_the_leaving_atom": 116}]}, {"point": "saddle 1", "what": "Between the two ends of its descents, Si2–F6 forms.", "unstable_mode_per_cm": "76i", "that_mode_mostly_changes": ["Si2–F6"], "free_energy_at_25_C_kJ_per_mol": {"ωB97M-V": 54.5, "PBE0-D3(BJ)": 57.6, "r²SCAN-D4": 48.5, "LC-ωPBE-D3(BJ)": 59.6, "ωB97M-V in C-PCM": 63.3}, "energy_without_thermal_terms_by_ωB97M-V_kJ_per_mol": -19.9, "centre": "Si2", "centre's_charge": 1.15, "centre's_neighbours": [{"atoms": "Si2–Ge5", "group": "GeH₃, which leaves", "length_ang": 2.39, "bond_order": 0.92, "charge": 0.17}, {"atoms": "Si2–O1", "group": "OH", "length_ang": 1.7, "bond_order": 0.69, "charge": -0.93, "hydrogen_bonds_accepted": 0, "angle_from_the_leaving_atom": 104}, {"atoms": "Si2–O3", "group": "OH", "length_ang": 1.689, "bond_order": 0.69, "charge": -0.87, "hydrogen_bonds_accepted": 1, "angle_from_the_leaving_atom": 113}, {"atoms": "Si2–Ge4", "group": "GeH₃", "length_ang": 2.385, "bond_order": 0.92, "charge": 0.19, "angle_from_the_leaving_atom": 120}, {"atoms": "Si2–F6", "group": "F", "length_ang": 2.369, "bond_order": 0.14, "charge": -0.66, "hydrogen_bonds_accepted": 2, "angle_from_the_leaving_atom": 78}]}, {"point": "intermediate 1", "what": "an adduct", "molecules": "Ge₂SiH₈O₂F⁻ + H₃O⁺ + 5 H₂O", "free_energy_at_25_C_kJ_per_mol": {"ωB97M-V": 40.4, "PBE0-D3(BJ)": 45.1, "r²SCAN-D4": 32.9, "LC-ωPBE-D3(BJ)": 54.0, "ωB97M-V in C-PCM": 45.3}, "energy_without_thermal_terms_by_ωB97M-V_kJ_per_mol": -40.5, "centre": "Si2", "centre's_charge": 1.28, "centre's_neighbours": [{"atoms": "Si2–Ge5", "group": "GeH₃, which leaves", "length_ang": 2.486, "bond_order": 0.76, "charge": 0.01}, {"atoms": "Si2–O1", "group": "OH", "length_ang": 1.706, "bond_order": 0.67, "charge": -0.88, "hydrogen_bonds_accepted": 1, "angle_from_the_leaving_atom": 90}, {"atoms": "Si2–O3", "group": "OH", "length_ang": 1.685, "bond_order": 0.7, "charge": -0.88, "hydrogen_bonds_accepted": 1, "angle_from_the_leaving_atom": 91}, {"atoms": "Si2–Ge4", "group": "GeH₃", "length_ang": 2.419, "bond_order": 0.86, "charge": 0.12, "angle_from_the_leaving_atom": 96}, {"atoms": "Si2–F6", "group": "F", "length_ang": 1.813, "bond_order": 0.39, "charge": -0.63, "hydrogen_bonds_accepted": 1, "angle_from_the_leaving_atom": 177}]}, {"point": "saddle 2", "what": "Between the two ends of its descents, Si2–Ge5 breaks.", "unstable_mode_per_cm": "86i", "that_mode_mostly_changes": ["Si2–Ge5"], "free_energy_at_25_C_kJ_per_mol": {"ωB97M-V": 45.7, "PBE0-D3(BJ)": 50.1, "r²SCAN-D4": 40.4, "LC-ωPBE-D3(BJ)": 67.4, "ωB97M-V in C-PCM": 52.1}, "energy_without_thermal_terms_by_ωB97M-V_kJ_per_mol": -26.2, "centre": "Si2", "centre's_charge": 1.49, "centre's_neighbours": [{"atoms": "Si2–Ge5", "group": "GeH₃, which leaves", "length_ang": 3.067, "bond_order": 0.32, "charge": -0.3}, {"atoms": "Si2–O1", "group": "OH", "length_ang": 1.654, "bond_order": 0.74, "charge": -0.88, "hydrogen_bonds_accepted": 1, "angle_from_the_leaving_atom": 87}, {"atoms": "Si2–O3", "group": "OH", "length_ang": 1.674, "bond_order": 0.7, "charge": -0.86, "hydrogen_bonds_accepted": 1, "angle_from_the_leaving_atom": 83}, {"atoms": "Si2–Ge4", "group": "GeH₃", "length_ang": 2.377, "bond_order": 0.91, "charge": 0.16, "angle_from_the_leaving_atom": 82}, {"atoms": "Si2–F6", "group": "F", "length_ang": 1.666, "bond_order": 0.53, "charge": -0.63, "hydrogen_bonds_accepted": 0, "angle_from_the_leaving_atom": 176}], "other_imaginary_modes_counted_as_real_per_cm": ["62i"]}, {"point": "intermediate 2", "what": "an intermediate with the bond broken and a new group on the centre", "molecules": "GeSiH₅O₂F + GeH₃⁻ + H₃O⁺ + 5 H₂O", "free_energy_at_25_C_kJ_per_mol": {"ωB97M-V": 28.6, "PBE0-D3(BJ)": 30.6, "r²SCAN-D4": 20.3, "LC-ωPBE-D3(BJ)": 51.8, "ωB97M-V in C-PCM": 34.1}, "energy_without_thermal_terms_by_ωB97M-V_kJ_per_mol": -36.0, "centre": "Si2", "centre's_charge": 1.61, "centre's_neighbours": [{"atoms": "Si2–Ge5", "group": "GeH₃, which leaves", "length_ang": 4.1, "bond_order": 0, "charge": -0.35}, {"atoms": "Si2–O1", "group": "OH", "length_ang": 1.642, "bond_order": 0.74, "charge": -0.9, "hydrogen_bonds_accepted": 1, "angle_from_the_leaving_atom": 98}, {"atoms": "Si2–O3", "group": "OH", "length_ang": 1.638, "bond_order": 0.76, "charge": -0.9, "hydrogen_bonds_accepted": 1, "angle_from_the_leaving_atom": 49}, {"atoms": "Si2–Ge4", "group": "GeH₃", "length_ang": 2.379, "bond_order": 0.91, "charge": 0.15, "angle_from_the_leaving_atom": 78}, {"atoms": "Si2–F6", "group": "F", "length_ang": 1.62, "bond_order": 0.62, "charge": -0.58, "hydrogen_bonds_accepted": 0, "angle_from_the_leaving_atom": 152}]}, {"point": "saddle 3", "what": "Between the two ends of its descents, H14 moves from O3 to Ge5.", "unstable_mode_per_cm": "935i", "that_mode_mostly_changes": ["O3–H14", "Ge5–H14"], "free_energy_at_25_C_kJ_per_mol": {"ωB97M-V": 36.8, "PBE0-D3(BJ)": 35.6, "r²SCAN-D4": 18.9, "LC-ωPBE-D3(BJ)": 52.6, "ωB97M-V in C-PCM": 39.3}, "energy_without_thermal_terms_by_ωB97M-V_kJ_per_mol": -17.8, "centre": "Si2", "centre's_charge": 1.59, "centre's_neighbours": [{"atoms": "Si2–Ge5", "group": "GeH₃, which leaves", "length_ang": 4.099, "bond_order": 0, "charge": -0.19}, {"atoms": "Si2–O1", "group": "OH", "length_ang": 1.654, "bond_order": 0.73, "charge": -0.88, "hydrogen_bonds_accepted": 1, "angle_from_the_leaving_atom": 140}, {"atoms": "Si2–O3", "group": "OH", "length_ang": 1.618, "bond_order": 0.82, "charge": -0.92, "hydrogen_bonds_accepted": 2, "angle_from_the_leaving_atom": 42}, {"atoms": "Si2–Ge4", "group": "GeH₃", "length_ang": 2.381, "bond_order": 0.91, "charge": 0.15, "angle_from_the_leaving_atom": 75}, {"atoms": "Si2–F6", "group": "F", "length_ang": 1.632, "bond_order": 0.6, "charge": -0.59, "hydrogen_bonds_accepted": 0, "angle_from_the_leaving_atom": 108}], "other_changing_bonds": [{"atoms": "O3–H14", "length_ang": 1.186, "bond_order": 0.43}, {"atoms": "Ge5–H14", "length_ang": 1.913, "bond_order": 0.47}]}, {"point": "the products' complex", "molecules": "GeSiH₅O₂F + GeH₄ + 6 H₂O", "free_energy_at_25_C_kJ_per_mol": {"ωB97M-V": -95.6, "PBE0-D3(BJ)": -77.7, "r²SCAN-D4": -91.7, "LC-ωPBE-D3(BJ)": -82.3, "ωB97M-V in C-PCM": -91.8}, "energy_without_thermal_terms_by_ωB97M-V_kJ_per_mol": -154.7, "centre": "Si2", "centre's_charge": 1.62, "centre's_neighbours": [{"atoms": "Si2–Ge5", "group": "GeH₄, which leaves", "length_ang": 4.31, "bond_order": 0, "charge": 0.38}, {"atoms": "Si2–O1", "group": "OH", "length_ang": 1.633, "bond_order": 0.77, "charge": -0.91, "hydrogen_bonds_accepted": 1}, {"atoms": "Si2–O3", "group": "OH", "length_ang": 1.622, "bond_order": 0.8, "charge": -0.94, "hydrogen_bonds_accepted": 0}, {"atoms": "Si2–Ge4", "group": "GeH₃", "length_ang": 2.383, "bond_order": 0.89, "charge": 0.14}, {"atoms": "Si2–F6", "group": "F", "length_ang": 1.626, "bond_order": 0.6, "charge": -0.59, "hydrogen_bonds_accepted": 0}]}], "barrier": {"at_25_C_kJ_per_mol": {"ωB97M-V": 54.5, "PBE0-D3(BJ)": 57.6, "r²SCAN-D4": 48.5, "LC-ωPBE-D3(BJ)": 67.4, "ωB97M-V in C-PCM": 63.3}, "range_over_the_methods_kJ_per_mol": 18.9, "that_range_as_percent_of_ωB97M-V's_barrier": 35, "by_ωB97M-V_it_runs": "from the separate reactants to saddle 1", "its_parts_by_ωB97M-V_kJ_per_mol": {"energy_in_a_vacuum": -41.3, "the_continuum": 21.4, "zero_point_energy": 14.1, "thermal_enthalpy": -3.5, "minus_T_times_entropy": 63.8}, "the_same_rise_by_the_structures'_B3LYP-D4_kJ_per_mol": 60.2}, "rates": [{"celsius": 25, "barrier_by_ωB97M-V_kJ_per_mol": 54.5, "log10_of_the_rate_per_second_with_1_mol_per_L_of_etchant": {"ωB97M-V": 3.2, "PBE0-D3(BJ)": 2.7, "r²SCAN-D4": 4.3, "LC-ωPBE-D3(BJ)": 1.0, "ωB97M-V in C-PCM": 1.7}, "log10_of_the_dilute_rate_constant_from_the_separate_reactants_by_ωB97M-V_L_per_mol_s": 3.2}, {"celsius": 80, "barrier_by_ωB97M-V_kJ_per_mol": 66.4, "log10_of_the_rate_per_second_with_1_mol_per_L_of_etchant": {"ωB97M-V": 3.0, "PBE0-D3(BJ)": 2.6, "r²SCAN-D4": 3.9, "LC-ωPBE-D3(BJ)": 1.2, "ωB97M-V in C-PCM": 1.7}}], "net_reaction": {"about": "That bond's reaction with the neutral reagent, between separate molecules in the continuum with no explicit water, each at 1 mol/L but for water, which is pure. Against eight measured equilibria, ωB97M-V's net reactions are 28 kJ/mol (109%) too favourable for the four in which HF replaces a borate's OH, and 6 (47%) off on average for the rest. Against the NBS tables (Wagman et al., J. Phys. Chem. Ref. Data 11, Suppl. 2, 1982), ωB97M-V in SMD hydrates a lone HF 14 kJ/mol (43%) too weakly, and a water 4 kJ/mol (16%) too strongly, which by itself makes the side with HF too high.", "smiles": "F + O[Si](O)([GeH3])[GeH3] >> O[Si](O)(F)[GeH3] + [GeH4]", "free_energy_at_25_C_kJ_per_mol": {"ωB97M-V": -146.1, "PBE0-D3(BJ)": -128.3, "r²SCAN-D4": -145.7, "LC-ωPBE-D3(BJ)": -135.7, "CCSD(T)": -141.7, "ωB97M-V in C-PCM": -146.4}, "energy_without_thermal_terms_by_ωB97M-V_kJ_per_mol": -138.9}, "starts_in_the_search": 9088, "series": ["Si–GeH₃, with OH or GeH₃ on the centre, in which what changes is the number of GeH₃ groups on the centre", "Si(GeH₃)–GeH₃, with H or OH on the centre, in which what changes is the number of OH groups on the centre", "Si(GeH₃)–GeH₃, with OH or F on the centre, in which what changes is the number of F groups on the centre", "M(OH)₂ with two M′H₃ groups, one of which leaves, in which what changes is the elements M and M′", "Si(GeH₃)(OH)₂–GeH₃ with each etchant"], "structures_ang": {"the separate cluster": ["O -1.335 -1.035 1.150", "Si -0.541 0.064 0.185", "O -1.574 1.255 -0.349", "Ge 1.015 1.164 1.622", "Ge 0.428 -1.064 -1.697", "H -1.884 -1.717 0.731", "H -2.167 1.060 -1.092", "H 0.290 1.842 2.804", "H 2.030 0.153 2.190", "H 1.793 2.245 0.845", "H 1.190 -0.071 -2.600", "H 1.421 -2.152 -1.238", "H -0.665 -1.744 -2.552"], "the reactants' complex": ["O -0.006 0.511 -1.801", "Si -0.572 -1.029 -1.540", "O -0.218 -1.547 -0.001", "Ge 0.671 -2.468 -2.983", "Ge -2.952 -1.065 -1.841", "F -1.644 2.433 -1.093", "O 2.337 1.201 -0.388", "O 2.309 -1.224 1.018", "O -1.268 -0.227 2.081", "O 1.290 2.590 1.671", "O -1.332 2.339 1.239", "O 1.168 0.194 3.146", "H -0.613 1.266 -1.584", "H -0.694 -1.120 0.763", "H 2.185 -2.339 -2.705", "H 0.268 -3.942 -2.773", "H 0.422 -2.109 -4.462", "H -3.366 -0.420 -3.180", "H -3.661 -0.299 -0.702", "H -3.478 -2.516 -1.830", "H 1.675 -0.366 2.516", "H 1.555 1.007 -0.952", "H 2.500 0.349 0.075", "H 1.453 -1.500 0.614", "H 2.892 -1.997 0.982", "H -1.920 -0.622 2.679", "H -1.450 1.400 1.544", "H 1.730 2.166 0.881", "H 1.741 3.434 1.821", "H -0.367 2.534 1.411", "H -1.512 2.393 0.006", "H -0.422 -0.127 2.602", "H 1.279 1.102 2.788"], "saddle 1": ["O -1.382 0.403 -3.797", "Si -0.669 -0.106 -2.340", "O -1.624 0.677 -1.188", "Ge -1.034 -2.455 -2.534", "Ge 1.557 0.757 -2.438", "F 0.284 -0.964 -0.349", "O 2.050 -0.089 1.288", "O -1.386 -1.925 1.324", "O -1.378 0.098 2.864", "O 1.489 2.584 1.436", "O -1.160 1.968 1.181", "O 1.026 -0.118 3.789", "H -1.230 1.322 -4.067", "H -2.407 1.103 -1.573", "H -1.737 -2.832 -3.864", "H 0.296 -3.239 -2.496", "H -1.921 -2.996 -1.391", "H 2.620 -0.355 -2.304", "H 1.832 1.795 -1.330", "H 1.824 1.469 -3.790", "H 1.501 -0.193 2.920", "H 1.394 -0.451 0.619", "H 2.920 -0.427 1.031", "H -2.216 -2.113 0.860", "H -0.753 -1.587 0.618", "H -1.465 -0.743 2.267", "H -1.306 0.900 2.191", "H 1.808 1.653 1.345", "H 1.826 3.039 0.650", "H -0.211 2.253 1.227", "H -1.264 1.517 0.307", "H -0.458 0.015 3.302", "H 1.177 -0.960 4.244"], "intermediate 1": ["O -0.666 1.400 1.475", "Si 0.553 0.215 1.620", "O 0.690 -0.943 0.403", "Ge 2.219 0.357 3.368", "Ge -1.025 -1.221 2.896", "F 1.651 1.322 0.695", "O -1.505 -1.938 -0.802", "O -2.471 0.650 -0.484", "O 1.175 2.178 -1.756", "O -0.528 -1.179 -3.193", "O -1.111 1.262 -2.526", "O 1.987 -0.581 -2.035", "H -0.353 2.242 1.105", "H 1.253 -0.737 -0.383", "H 2.308 1.785 3.969", "H 1.946 -0.589 4.566", "H 3.651 0.021 2.872", "H -1.380 -0.652 4.308", "H -2.430 -1.509 2.271", "H -0.484 -2.650 3.227", "H 1.382 3.115 -1.895", "H -0.696 -1.688 -0.280", "H -1.799 -2.795 -0.462", "H -2.343 -0.326 -0.524", "H -1.918 0.935 0.284", "H -0.229 1.672 -2.215", "H 1.347 1.984 -0.802", "H -0.865 -1.595 -4.001", "H -0.958 -1.639 -2.426", "H -0.888 0.342 -2.899", "H -1.692 1.072 -1.675", "H 1.958 0.387 -2.145", "H 1.219 -0.894 -2.558"], "saddle 2": ["O 0.212 -0.322 1.193", "Si -0.074 -1.829 0.575", "O -0.917 -1.925 -0.868", "Ge 1.296 -3.643 1.270", "Ge 2.299 -1.321 -1.299", "F -1.425 -2.113 1.510", "O -2.231 1.701 -0.837", "O -1.610 1.588 1.674", "O 1.677 1.756 0.299", "O -3.256 -0.600 -1.250", "O 0.419 3.468 1.991", "O 0.089 1.730 -1.901", "H 0.889 0.285 0.806", "H -0.364 -1.807 -1.657", "H 2.675 -3.113 1.717", "H 1.524 -4.605 0.085", "H 0.708 -4.477 2.441", "H 3.516 -0.423 -0.816", "H 1.981 -0.512 -2.639", "H 3.161 -2.470 -1.981", "H 1.356 2.465 0.914", "H -2.057 1.701 0.168", "H -2.681 0.797 -1.050", "H -1.302 1.698 -1.294", "H -1.009 0.797 1.626", "H -2.308 1.369 2.311", "H 2.642 1.823 0.256", "H -3.571 -0.753 -2.154", "H -2.452 -1.170 -1.145", "H 0.171 4.316 1.593", "H -0.399 2.921 1.963", "H 0.311 0.902 -2.359", "H 0.729 1.768 -1.143"], "intermediate 2": ["O 0.299 1.311 0.449", "Si 1.123 0.446 1.576", "O 0.942 -1.169 1.373", "Ge 3.396 1.125 1.763", "Ge 2.980 -2.163 -0.984", "F 0.322 0.783 2.942", "O -1.594 -0.905 -1.859", "O -1.532 -1.983 0.401", "O -2.373 1.877 0.712", "O -3.266 -0.466 1.837", "O 0.673 0.435 -2.077", "O -3.377 0.922 -1.619", "H 0.448 1.076 -0.506", "H 1.586 -1.595 0.707", "H 4.049 1.080 0.369", "H 4.167 0.186 2.708", "H 3.477 2.565 2.305", "H 2.811 -1.146 -2.223", "H 2.913 -3.468 -1.900", "H 4.572 -2.061 -0.975", "H -2.525 2.765 1.070", "H -0.718 -0.428 -1.993", "H -3.347 1.577 -2.334", "H -1.560 -1.370 -0.906", "H -0.649 -1.770 0.782", "H -2.178 -1.479 0.964", "H -1.394 1.765 0.651", "H -2.985 0.433 1.542", "H -3.085 -0.491 2.789", "H 1.474 -0.135 -2.131", "H 0.735 1.059 -2.819", "H -2.318 -0.175 -1.809", "H -3.069 1.397 -0.805"], "saddle 3": ["O 1.110 -1.852 1.169", "Si 1.343 -0.223 1.332", "O 0.697 0.472 0.022", "Ge 3.610 0.368 1.757", "Ge 1.986 3.113 -0.962", "F 0.469 0.225 2.635", "O -1.739 -2.086 -1.841", "O -1.491 -2.731 0.593", "O -1.950 1.159 0.151", "O -2.931 -0.786 1.831", "O 0.472 -0.881 -2.328", "O -3.376 -0.102 -1.776", "H 1.516 -2.448 1.820", "H 1.184 1.486 -0.355", "H 4.466 0.071 0.513", "H 4.162 -0.442 2.946", "H 3.711 1.869 2.085", "H 1.390 3.874 -2.213", "H 3.504 3.075 -1.402", "H 2.061 4.330 0.045", "H -0.984 0.952 0.082", "H -0.837 -1.656 -2.080", "H -3.400 0.394 -2.609", "H -1.656 -2.380 -0.840", "H -0.560 -2.499 0.806", "H -2.033 -2.068 1.097", "H -2.008 2.104 0.357", "H -2.606 -0.008 1.318", "H -2.641 -0.630 2.742", "H 0.615 -0.389 -1.480", "H 1.237 -1.470 -2.419", "H -2.423 -1.322 -1.864", "H -2.897 0.479 -1.131"], "the products' complex": ["O -0.470 0.479 -1.463", "Si -1.464 1.351 -0.505", "O -1.804 0.605 0.895", "Ge -0.728 3.604 -0.261", "Ge -3.488 -2.379 0.244", "F -2.899 1.384 -1.269", "O 1.979 1.275 -1.903", "O 0.127 -0.479 2.295", "O 3.136 -0.114 0.128", "O 2.035 1.518 2.067", "O -0.054 -2.223 -1.675", "O 1.448 -2.206 0.567", "H 0.463 0.807 -1.668", "H 2.621 -0.948 0.275", "H -1.724 4.406 0.599", "H -0.598 4.293 -1.634", "H 0.651 3.658 0.428", "H -3.084 -1.831 -1.134", "H -4.416 -1.377 0.951", "H -2.230 -2.617 1.094", "H -1.067 0.169 1.429", "H 2.315 0.977 -2.762", "H 2.489 0.762 -1.226", "H 0.555 -1.169 1.736", "H 0.789 0.253 2.314", "H 0.894 -2.324 -0.250", "H 4.071 -0.370 0.110", "H 1.611 2.253 1.596", "H 2.519 1.017 1.369", "H -0.891 -2.704 -1.595", "H -0.306 -1.270 -1.629", "H 1.756 -3.090 0.819", "H -4.235 -3.715 0.057"]}, "run_times": ["search by a learned potential (OrbMol-v2) plus a model of solvation (33 atoms): 865 s on 32 vCPUs (Intel Xeon).", "convergence of saddles, with the descents to their ends, by B3LYP-D4 in C-PCM water, in PySCF, 3 runs (33 atoms): 1,215 to 1,959 s each on 16 vCPUs (AMD EPYC).", "relaxation of the lowest candidates by B3LYP-D4 in C-PCM water, in PySCF, 4 runs (33 atoms): 666 to 837 s each on 16 vCPUs (AMD EPYC, Intel Xeon).", "vibrations by B3LYP-D4 in C-PCM water, in PySCF, 7 runs (33 atoms): 872 to 1,334 s each on 32 vCPUs (AMD EPYC, Intel Xeon).", "search by a learned potential (OrbMol-v2) plus a model of solvation, 2 runs (13 to 20 atoms): 92 to 680 s each on 16 vCPUs (Intel Xeon).", "relaxation of the lowest candidates by B3LYP-D4 in C-PCM water, in PySCF, 5 runs (2 to 20 atoms): 12 to 271 s each on 4 vCPUs (AMD EPYC, Intel Xeon).", "vibrations by B3LYP-D4 in C-PCM water, in PySCF, 2 runs (13 to 20 atoms): 135 to 299 s each on 16 vCPUs (AMD EPYC, Intel Xeon).", "search by a learned potential (OrbMol-v2) plus a model of solvation, 3 runs (2 to 10 atoms): 11 to 236 s each on 4 vCPUs (AMD EPYC).", "vibrations by B3LYP-D4 in C-PCM water, in PySCF, 3 runs (2 to 10 atoms): 7 to 152 s each on 4 vCPUs (AMD EPYC, Intel Xeon).", "def2-TZVPD single points in PySCF, in four functionals in SMD water, and in ωB97M-V also in C-PCM and a vacuum, 7 runs (33 atoms): 873 to 1,329 s each on 8 vCPUs (AMD EPYC, Intel Xeon).", "def2-TZVPD single points in PySCF, in four functionals in SMD water, and in ωB97M-V also in C-PCM and a vacuum, 5 runs (2 to 20 atoms): 11 to 288 s each on 4 vCPUs (AMD EPYC)."]}